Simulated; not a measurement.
{"formula": "CaZnSnO4", "space_group": "Imma", "property": "refractive index and optical absorption", "method": {"name": "r²SCAN by independent particles, moved to HSE06's gap, without excitons, local fields, phonons or spin–orbit coupling", "program": "dft", "known_error": "In our tests on 54 crystals with direct gaps over 1.2 eV, it missed the refractive index measured below the gap by 3% on average, while Abbe numbers were about a quarter too high, and absorption near the edge was often only half the measured."}, "notes": ["The onsets share the error of HSE06's gap. In our tests on 31 oxides and halides of Zn, Cd, Ga, In, Ge, Sn or Sb, HSE06's gap was nearly always narrower than the measured one, by 0.55 eV on average.", "The remaining notes are on the crystal's structure and ground state.", "The gap of an oxide of Zn, Cd, In or tetravalent Sn in r²SCAN is often half the real one."], "structure": {"cell": {"a": 6.351, "b": 6.358, "c": 9.149}, "sites": [["Ca", "4e", 0, 0.25, 0.6369], ["Zn", "4c", 0.25, 0.25, 0.25], ["Sn", "4a", 0, 0, 0], ["O", "8h", 0, 0.0308, 0.2229], ["O", "8i", 0.2169, 0.25, 0.0046]], "relaxed_in": "r²SCAN", "starting_structure": "a calculated one from the Alexandria database"}, "values": {"refractive_index_at_long_wavelengths": 1.86, "electronic_permittivity": 3.44, "refractive_index_at_589_nm": 1.89, "refractive_index_at_589_nm_by_polarisation": {"along a": 1.87, "along b": 1.9, "along c": 1.89}, "birefringence_at_long_wavelengths": 0.031, "birefringence_at_589_nm": 0.033, "abbe_number": 38, "onset_of_direct_absorption_at_1_per_μm_eV": 4.59, "onset_above_band_gap_eV": 1.23, "onset_of_direct_absorption_at_10_per_μm_eV": 5.23, "direct_absorption_at_589_nm_per_μm": 0, "efficiency_of_an_ideal_solar_cell_0.5_μm_thick_by_direct_absorption_percent": 0.1}, "ground_state": {"method": "r²SCAN", "program": "dft", "energy_above_hull_meV_per_atom": 94, "magnetic_order": "none"}, "notes_on_the_results": {"notes": ["Every transition is moved up by 1.14 eV, which makes the least direct gap 3.43 eV, as in HSE06. The band gap in HSE06 is 3.37 eV, and without phonons nothing is absorbed between the two.", "The transition across r²SCAN's least direct gap, at Γ, is forbidden or nearly so: its Kane energy 2|p|²/m is under 0.01 eV. The first transition at that point whose mean Kane energy is 1 eV or more lies 1.16 eV higher.", "Direct absorption that is under 1 per μm, but can still matter in a thick piece, begins at the least direct gap of 3.43 eV.", "Some polarisation reaches 1 per μm at 4.57 eV, and at 4.84 eV all of them do, a spread of 0.27 eV. By axis, it is first reached at 4.76 eV along a, 4.57 eV along b and 4.84 eV along c.", "Up to 10 eV, the mean ε₂, smoothed by 0.1 eV, has a peak of 4.9 at 8.8 eV."]}, "run_times": {"this_property": ["HSE06 single point with band energies (14 atoms, 48 k-points, bands at 2 k-points): 19 s on 16 vCPUs (AMD EPYC).", "r²SCAN single point with independent-particle optics (14 atoms, 5×5×5 k-mesh, 111 bands, k·p interpolation between the k-points): 70 s on 4 vCPUs (AMD EPYC).", "r²SCAN single point with independent-particle optics (14 atoms, 5×5×5 k-mesh, 1 k-point for the optics, 31 empty bands): 17 s on 4 vCPUs (AMD EPYC).", "Together these used 11 vCPU-minutes."]}}